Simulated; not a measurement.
{"formula": "LiMn3S6", "space_group": "C2/m", "property": "plasma frequency and Fermi velocity", "method": {"name": "r²SCAN", "program": "The DFT code and BoltzTraP2 26.3.1", "known_error": "In our tests on 28 metals, its plasma frequencies missed the measured ones by 13% in the median and were mostly too high, most of all in the magnets Fe and FeSn, at 1.7 and 2.6 times the measured."}, "notes": ["BoltzTraP2 interpolated the bands from 848 irreducible k-points. The sums over the Fermi surface are at 300 K, without spin–orbit coupling. The plasma frequency is Drude's, unscreened. All electrons are taken to have one mean free path λ, which isn't calculated. Correlations that make electrons heavier are left out.", "These are the figures of the magnetic order that is given, and can change much with that order.", "The remaining notes are on the crystal's structure and ground state.", "r²SCAN can give a metal moments that are too large, or that the real one lacks, and can choose the wrong order."], "caution": "Some of these results are doubtful; see the notes after them.", "values": {"plasma_frequency_eV": 0.25, "rms_fermi_velocity_1e5_m_per_s": 1.42, "resistivity_times_mean_free_path_1e-16_ohm_m2": null, "lowest_plasma_frequency_eV": 0.22, "highest_plasma_frequency_eV": 0.3, "resistivity_times_mean_free_path_along_best_axis_1e-16_ohm_m2": 877, "resistivity_times_mean_free_path_along_worst_axis_1e-16_ohm_m2": null, "spin_polarisation_of_current_percent": 100}, "structure": {"cell": {"a": 6.006, "b": 10.175, "c": 6.508, "beta": 108.87}, "sites": [["Li", "2a", 0, 0, 0], ["Mn", "2d", 0, 0.5, 0.5], ["Mn", "4h", 0, 0.1648, 0.5], ["S", "4i", 0.2192, 0, 0.7249], ["S", "8j", 0.2433, 0.3326, 0.709]], "relaxed_in": "r²SCAN", "starting_structure": "a calculated one, made by putting other elements into a structure from the Materials Project or the Crystallography Open Database and relaxing it with the learned potential PET-OMat"}, "ground_state": {"method": "r²SCAN", "program": "dft", "energy_above_hull_meV_per_atom": 16, "magnetic_order": "ferromagnetic"}, "notes_on_the_results": {"notes": ["The plasma frequency is 0.30 eV at 19° from a and 0.22 across that direction, with a root mean square of 0.25.", "The resistivity times λ is 877 × 10⁻¹⁶ Ω m² at 16° from [10−1] and 1600 across that direction, with a harmonic mean of 1200. A product of over 999 isn't given as a value, since it is only rough, and the k-mesh's noise can make it far too low.", "The mean plasma frequency is 0.25 eV for the majority spin and 0.00 eV for the minority spin, which add in squares. In these sums the two spins have 0.02 and 0.00 states per eV and atom. With one relaxation time, the current's spin polarisation is 100%, in favour of the majority spin.", "In this method it has few carriers, whose number rests on a slight overlap of the bands, so these figures are only rough.", "The remaining notes are on the crystal's structure and ground state.", "The ground state's bands, in r²SCAN, touch or overlap only slightly, and that functional can close a real gap."]}, "run_times": {"this_property": ["r²SCAN single point with band energies, 6 runs (10 atoms, 240 k-points, spin-polarised): from 14 s (bands at 336 k-points) to 50 s (bands at 320 k-points) on 16 vCPUs, summing to 2.3 min.", "BoltzTraP2, band interpolation and Boltzmann transport, 3 runs (10 atoms, 5 bands): from 3 s (129 irreducible k-points) to 6 s (848 irreducible k-points) on 4 vCPUs (AMD EPYC), summing to 13 s.", "Together these used 38 vCPU-minutes."]}}